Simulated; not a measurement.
{"material": "AgTaO₃/LaScO₃ on PrScO₃(001)", "family": "junctions of perovskite oxides", "design": {"substrate": "PrScO3", "face": "001", "first": "AgTaO3", "second": "LaScO3"}, "junction": "AgTaO₃/LaScO₃ on PrScO₃(001)", "structure": "perovskite", "substrate": "PrScO₃", "face": "(001)", "method": {"program": "dft", "version": "0.2.0 for most permittivities and relaxations of superlattices", "settings": "PAW at 520 eV. Each layer is relaxed in r²SCAN as a strained bulk crystal. Its band edges are those of a dielectric-dependent hybrid, which is PBE0 with its share of exact exchange set once to the inverse of the layer's electronic permittivity in r²SCAN. r²SCAN adds the shifts from a finer k-mesh and from spin–orbit coupling. The potentials at the atoms of an r²SCAN superlattice line up the two layers, whose middles are held while the interfaces relax, and the barriers are the mean of its two interfaces'."}, "check_against_measurements": {"summary": "The barrier for holes was compared with five measured junctions (Schafranek et al., 2011; Treske et al., 2015; Baniecki et al., 2017; Kim et al., 2019; Hoffmann et al., 2026), which are too few for a verdict. Two of the five are photoemission values that their authors think 0.3 and 0.4 eV too small, and two more junctions were left out since laboratories disagree. Its mean error was 0.58 eV in a value, more than the measured values' mean size of 0.34 eV, and 0.43 eV in a change between two junctions, which beats predicting no change (0.73 eV) only through one of the five. Two barriers calculated as 1.1 eV were measured as 0.16 and 0.30 eV, and one calculated as −0.54 eV as 0.15 eV. HSE06, which hadn't been chosen beforehand, did better on the same five, with 0.37 eV in a value and 0.16 eV in a change. The barrier for electrons did worse than predicting no change, with a mean error of 1.2 eV on six junctions, whose values were derived from valence offsets and gaps, or from tunnelling fits that their authors call underestimates (Kim et al., 2017 and 2019; Cho et al., 2021). Alloys and the gaps are unchecked.", "properties": {"barrier for holes": {"bar": "missed, with too few cases, an error in a change of 0.43 eV, against a bar of 0.35 and 0.73 for predicting no change, and an error in a value of 0.58 eV, against a bar of 0.17", "least_change_taken_as_resolved": "0.75 eV"}}, "failed": {"barrier for electrons": "an error in a change of 0.83 eV, against a bar of 0.13 and 0.27 for predicting no change"}}, "warnings": "An alloy is one small ordered cell, the interfaces are undoped, and the atoms don't vibrate. Whether a layer could be grown, or would relax its strain, separate or take another structure, is untested. Each bulk layer keeps a centre of inversion, so a ferroelectric is calculated unpolarised. The superlattice's free planes can polarise. In five junctions with a titanate, barring their moves in the plane changed the r²SCAN line-up by up to 0.05 eV. Relaxed in the DFT code's r²SCAN, eleven alloys' lattice constants lay from 0.1% below to 0.8% above the interpolated ones, so an alloy's strains can be out by that much. Two B cations in equal amounts are in rock-salt order, whose gap may be far from a random alloy's. The layers share an AO plane at one interface and a BO₂ plane at the other, and the barriers are the mean of the two. Those planes leave no charge even where the cations' valences differ, so any electron gas is left out.", "definitions": "The barrier for electrons is the second layer's conduction edge less the first's, and that for holes is the first's valence edge less the second's. Of the four methods, the last is the result, and the only one that the check against measurements speaks of. The substrate only sets the lattice in the plane. Strain is positive under tension, against a lattice that in an alloy is interpolated linearly between calculated ones.", "barriers_from_the_first_layer_into_the_second_eV": {"r²SCAN": {"electrons": 1.858, "holes": 0.377}, "HSE06": {"electrons": 2.204, "holes": 0.34}, "dielectric-dependent hybrid": {"electrons": 2.287, "holes": 0.621}, "that hybrid with spin–orbit coupling": {"electrons": 2.311, "holes": 0.697}}, "calculated_alignment": "straddling (type I)", "layers": [{"material": "AgTaO₃", "is_an_ordered_model_of_an_alloy": false, "strains_along_the_cell_vectors_in_the_plane_percent": [2.77, 2.77], "principal_strains_in_the_plane_percent": [2.77, 2.77], "strain_along_the_growth_percent": -1.22, "mean_bonds_A": {"Ta–O": 2.01}, "mean_B_O_B_angles_degrees": {"in the plane": 167.2, "across the plane": 160.0}, "electronic_permittivity_r2scan": 5.95, "share_of_exact_exchange": 0.168, "orbitals_of_the_edges_r2scan": {"valence": {"O 2p": 0.632, "Ag 4d": 0.368}, "conduction": {"Ta 5d": 0.999}}, "gap_eV": {"r²SCAN": 2.214, "HSE06": 3.244, "dielectric-dependent hybrid": 3.276, "that hybrid with spin–orbit coupling": 3.173}, "structure_before_relaxing_A": {"symbols": ["O", "O", "O", "O", "O", "O", "O", "O", "O", "O", "O", "O", "Ta", "Ta", "Ta", "Ta", "Ag", "Ag", "Ag", "Ag"], "cell": [[5.708, 0.0, 0.0], [0.0, 5.708, 0.0], [0.0, 0.0, 7.726166]], "positions": [[1.2843, 1.5697, -0.193167], [4.1383, 1.2843, 0.193167], [1.5697, 4.4237, -0.193167], [4.4237, 4.1383, 0.193167], [0.28538, 0.0, 1.931542], [2.56862, 2.854, 1.931542], [1.2843, 1.5697, 4.056251], [4.1383, 1.2843, 3.669916], [1.5697, 4.4237, 4.056251], [4.4237, 4.1383, 3.669916], [-0.28538, 0.0, 5.794625], [3.13938, 2.854, 5.794625], [0.0, 0.0, 0.0], [2.854, 2.854, 0.0], [0.0, 0.0, 3.863083], [2.854, 2.854, 3.863083], [2.854, 0.0, 1.931542], [0.0, 2.854, 1.931542], [2.854, 0.0, 5.794625], [0.0, 2.854, 5.794625]]}, "structure_after_relaxing_A": {"symbols": ["O", "O", "O", "O", "O", "O", "O", "O", "O", "O", "O", "O", "Ta", "Ta", "Ta", "Ta", "Ag", "Ag", "Ag", "Ag"], "cell": [[5.708, 0.0, 0.0], [0.0, 5.708, 0.0], [0.0, 0.0, 7.757847]], "positions": [[1.426796, 1.42719, 7.531257], [4.280796, 1.42681, 0.22659], [1.427204, 4.28119, 7.531257], [4.281204, 4.28081, 0.22659], [0.341435, 9.6e-05, 1.939462], [2.512565, 2.854096, 1.939462], [1.426796, 1.42719, 4.105514], [4.280796, 1.42681, 3.652333], [1.427204, 4.28119, 4.105514], [4.281204, 4.28081, 3.652333], [5.366565, -9.6e-05, 5.818385], [3.195435, 2.853904, 5.818385], [0.0, 0.0, 0.0], [2.854, 2.854, 0.0], [0.0, 0.0, 3.878923], [2.854, 2.854, 3.878923], [2.879116, -3.2e-05, 1.939462], [-0.025116, 2.853968, 1.939462], [2.828884, 3.2e-05, 5.818385], [0.025116, 2.854032, 5.818385]]}}, {"material": "LaScO₃", "is_an_ordered_model_of_an_alloy": false, "strains_along_the_cell_vectors_in_the_plane_percent": [-0.44, -0.44], "principal_strains_in_the_plane_percent": [-0.44, -0.44], "strain_along_the_growth_percent": 0.24, "mean_bonds_A": {"Sc–O": 2.1}, "mean_B_O_B_angles_degrees": {"in the plane": 149.2, "across the plane": 148.1}, "electronic_permittivity_r2scan": 4.64, "share_of_exact_exchange": 0.216, "orbitals_of_the_edges_r2scan": {"valence": {"O 2p": 0.96, "La 5p": 0.011, "La 5d": 0.019, "La 4f": 0.006}, "conduction": {"O 2p": 0.023, "Sc 3d": 0.63, "La 5d": 0.101, "La 4f": 0.246}}, "gap_eV": {"r²SCAN": 4.45, "HSE06": 5.788, "dielectric-dependent hybrid": 6.184, "that hybrid with spin–orbit coupling": 6.182}, "structure_before_relaxing_A": {"symbols": ["O", "O", "O", "O", "O", "O", "O", "O", "O", "O", "O", "O", "Sc", "Sc", "Sc", "Sc", "La", "La", "La", "La"], "cell": [[5.708, 0.0, 0.0], [0.0, 5.708, 0.0], [0.0, 0.0, 8.128286]], "positions": [[1.2843, 1.5697, -0.203224], [4.1383, 1.2843, 0.203224], [1.5697, 4.4237, -0.203224], [4.4237, 4.1383, 0.203224], [0.285376, 0.0, 2.032071], [2.568624, 2.854, 2.032071], [1.2843, 1.5697, 4.267367], [4.1383, 1.2843, 3.860918], [1.5697, 4.4237, 4.267367], [4.4237, 4.1383, 3.860918], [-0.285376, 0.0, 6.096214], [3.139376, 2.854, 6.096214], [0.0, 0.0, 0.0], [2.854, 2.854, 0.0], [0.0, 0.0, 4.064143], [2.854, 2.854, 4.064143], [2.854, 0.0, 2.032071], [0.0, 2.854, 2.032071], [2.854, 0.0, 6.096214], [0.0, 2.854, 6.096214]]}, "structure_after_relaxing_A": {"symbols": ["O", "O", "O", "O", "O", "O", "O", "O", "O", "O", "O", "O", "Sc", "Sc", "Sc", "Sc", "La", "La", "La", "La"], "cell": [[5.708, 0.0, 0.0], [0.0, 5.708, 0.0], [0.0, 0.0, 8.126679]], "positions": [[1.174889, 1.684904, 7.70245], [4.028889, 1.169096, 0.424229], [1.679111, 4.538904, 7.70245], [4.533111, 4.023096, 0.424229], [0.555713, 0.16863, 2.03167], [2.298287, 3.02263, 2.03167], [1.174889, 1.684904, 4.487568], [4.028889, 1.169096, 3.639111], [1.679111, 4.538904, 4.487568], [4.533111, 4.023096, 3.639111], [5.152287, -0.16863, 6.095009], [3.409713, 2.68537, 6.095009], [0.0, -0.0, -0.0], [2.854, 2.854, -0.0], [0.0, -0.0, 4.063339], [2.854, 2.854, 4.063339], [2.910232, -0.225683, 2.03167], [-0.056232, 2.628317, 2.03167], [2.797768, 0.225683, 6.095009], [0.056232, 3.079683, 6.095009]]}}], "superlattice": {"thicknesses_A": {"AgTaO₃": 21.3, "LaScO₃": 26.4}, "atoms_held": [1, 3, 6, 8, 11, 14, 17, 20, 23, 26, 29, 31, 34, 36, 39, 42, 45, 48, 51, 53, 56, 59, 63, 66, 70, 73, 76, 79, 82, 85, 89, 92, 95, 98, 102, 105, 108, 111, 115, 118], "structure_before_relaxing_A": {"symbols": ["O", "O", "O", "O", "O", "O", "O", "O", "O", "O", "O", "O", "O", "O", "O", "O", "O", "O", "O", "O", "O", "O", "O", "O", "O", "O", "O", "O", "O", "O", "O", "O", "O", "Ta", "Ta", "Ta", "Ta", "Ta", "Ta", "Ta", "Ta", "Ta", "Ta", "Ta", "Ag", "Ag", "Ag", "Ag", "Ag", "Ag", "Ag", "Ag", "Ag", "Ag", "Ag", "O", "O", "O", "O", "O", "O", "O", "O", "O", "O", "O", "O", "O", "O", "O", "O", "O", "O", "O", "O", "O", "O", "O", "O", "O", "O", "O", "O", "O", "O", "O", "O", "O", "O", "O", "O", "O", "O", "O", "Sc", "Sc", "Sc", "Sc", "Sc", "Sc", "Sc", "Sc", "Sc", "Sc", "Sc", "Sc", "Sc", "La", "La", "La", "La", "La", "La", "La", "La", "La", "La", "La", "La", "La"], "cell": [[5.708, 0.0, 0.0], [0.0, 5.708, 0.0], [0.0, 0.0, 47.745786]], "positions": [[1.426796, 1.42719, 47.519196], [1.426796, 1.42719, 7.531257], [1.426796, 1.42719, 15.289104], [4.280796, 1.42681, 7.984437], [4.280796, 1.42681, 15.742284], [1.427204, 4.28119, 47.519196], [1.427204, 4.28119, 7.531257], [1.427204, 4.28119, 15.289104], [4.281204, 4.28081, 7.984437], [4.281204, 4.28081, 15.742284], [0.341435, 9.6e-05, 1.939462], [0.341435, 9.6e-05, 9.697309], [0.341435, 9.6e-05, 17.455156], [2.512565, 2.854096, 1.939462], [2.512565, 2.854096, 9.697309], [2.512565, 2.854096, 17.455156], [1.426796, 1.42719, 4.105514], [1.426796, 1.42719, 11.863361], [1.426796, 1.42719, 19.621208], [4.280796, 1.42681, 3.652333], [4.280796, 1.42681, 11.41018], [4.280796, 1.42681, 19.168027], [1.427204, 4.28119, 4.105514], [1.427204, 4.28119, 11.863361], [1.427204, 4.28119, 19.621208], [4.281204, 4.28081, 3.652333], [4.281204, 4.28081, 11.41018], [4.281204, 4.28081, 19.168027], [5.366565, 5.707904, 5.818385], [5.366565, 5.707904, 13.576232], [3.195435, 2.853904, 5.818385], [3.195435, 2.853904, 13.576232], [3.195435, 2.853904, 21.334079], [0.0, 0.0, 0.0], [0.0, 0.0, 7.757847], [0.0, 0.0, 15.515694], [2.854, 2.854, 7.757847], [2.854, 2.854, 15.515694], [0.0, 0.0, 3.878923], [0.0, 0.0, 11.63677], [0.0, 0.0, 19.394617], [2.854, 2.854, 3.878923], [2.854, 2.854, 11.63677], [2.854, 2.854, 19.394617], [2.879116, 5.707968, 1.939462], [2.879116, 5.707968, 9.697309], [2.879116, 5.707968, 17.455156], [5.682884, 2.853968, 1.939462], [5.682884, 2.853968, 9.697309], [5.682884, 2.853968, 17.455156], [2.828884, 3.2e-05, 5.818385], [2.828884, 3.2e-05, 13.576232], [0.025116, 2.854032, 5.818385], [0.025116, 2.854032, 13.576232], [0.025116, 2.854032, 21.334079], [1.174889, 1.684904, 22.94152], [1.174889, 1.684904, 31.068199], [1.174889, 1.684904, 39.194878], [4.028889, 1.169096, 23.789978], [4.028889, 1.169096, 31.916657], [4.028889, 1.169096, 40.043336], [4.028889, 1.169096, 0.424229], [1.679111, 4.538904, 22.94152], [1.679111, 4.538904, 31.068199], [1.679111, 4.538904, 39.194878], [4.533111, 4.023096, 23.789978], [4.533111, 4.023096, 31.916657], [4.533111, 4.023096, 40.043336], [4.533111, 4.023096, 0.424229], [0.555713, 0.16863, 25.397419], [0.555713, 0.16863, 33.524098], [0.555713, 0.16863, 41.650777], [2.298287, 3.02263, 25.397419], [2.298287, 3.02263, 33.524098], [2.298287, 3.02263, 41.650777], [1.174889, 1.684904, 27.853317], [1.174889, 1.684904, 35.979996], [1.174889, 1.684904, 44.106675], [4.028889, 1.169096, 27.00486], [4.028889, 1.169096, 35.131539], [4.028889, 1.169096, 43.258218], [1.679111, 4.538904, 27.853317], [1.679111, 4.538904, 35.979996], [1.679111, 4.538904, 44.106675], [4.533111, 4.023096, 27.00486], [4.533111, 4.023096, 35.131539], [4.533111, 4.023096, 43.258218], [5.152287, 5.53937, 21.334079], [5.152287, 5.53937, 29.460758], [5.152287, 5.53937, 37.587437], [5.152287, 5.53937, 45.714116], [3.409713, 2.68537, 29.460758], [3.409713, 2.68537, 37.587437], [3.409713, 2.68537, 45.714116], [0.0, 0.0, 23.365749], [0.0, 0.0, 31.492428], [0.0, 0.0, 39.619107], [2.854, 2.854, 23.365749], [2.854, 2.854, 31.492428], [2.854, 2.854, 39.619107], [2.854, 2.854, 0.0], [0.0, 0.0, 27.429088], [0.0, 0.0, 35.555767], [0.0, 0.0, 43.682446], [2.854, 2.854, 27.429088], [2.854, 2.854, 35.555767], [2.854, 2.854, 43.682446], [2.910232, 5.482317, 25.397419], [2.910232, 5.482317, 33.524098], [2.910232, 5.482317, 41.650777], [5.651768, 2.628317, 25.397419], [5.651768, 2.628317, 33.524098], [5.651768, 2.628317, 41.650777], [2.797768, 0.225683, 21.334079], [2.797768, 0.225683, 29.460758], [2.797768, 0.225683, 37.587437], [2.797768, 0.225683, 45.714116], [0.056232, 3.079683, 29.460758], [0.056232, 3.079683, 37.587437], [0.056232, 3.079683, 45.714116]]}, "structure_after_relaxing_A": {"symbols": ["O", "O", "O", "O", "O", "O", "O", "O", "O", "O", "O", "O", "O", "O", "O", "O", "O", "O", "O", "O", "O", "O", "O", "O", "O", "O", "O", "O", "O", "O", "O", "O", "O", "Ta", "Ta", "Ta", "Ta", "Ta", "Ta", "Ta", "Ta", "Ta", "Ta", "Ta", "Ag", "Ag", "Ag", "Ag", "Ag", "Ag", "Ag", "Ag", "Ag", "Ag", "Ag", "O", "O", "O", "O", "O", "O", "O", "O", "O", "O", "O", "O", "O", "O", "O", "O", "O", "O", "O", "O", "O", "O", "O", "O", "O", "O", "O", "O", "O", "O", "O", "O", "O", "O", "O", "O", "O", "O", "O", "Sc", "Sc", "Sc", "Sc", "Sc", "Sc", "Sc", "Sc", "Sc", "Sc", "Sc", "Sc", "Sc", "La", "La", "La", "La", "La", "La", "La", "La", "La", "La", "La", "La", "La"], "cell": [[5.708, 0.0, 0.0], [0.0, 5.708, 0.0], [0.0, 0.0, 47.745786]], "positions": [[1.236029, 1.461498, 47.253041], [1.426796, 1.42719, 7.531257], [1.49802, 1.354001, 15.254246], [4.280796, 1.42681, 7.984437], [4.363757, 1.493929, 15.746033], [1.526314, 4.427469, 47.245382], [1.427204, 4.28119, 7.531257], [1.3767, 4.213368, 15.287339], [4.281204, 4.28081, 7.984437], [4.221631, 4.333701, 15.755751], [0.429935, 0.040359, 1.935452], [0.341435, 9.6e-05, 9.697309], [0.356047, -0.004777, 17.444903], [2.416656, 2.827826, 2.016847], [2.512565, 2.854096, 9.697309], [2.468486, 2.770321, 17.441987], [1.436096, 1.465965, 4.181654], [1.426796, 1.42719, 11.863361], [1.350285, 1.469239, 19.702122], [4.355752, 1.524277, 3.633207], [4.280796, 1.42681, 11.41018], [4.158819, 1.262324, 19.195828], [1.435504, 4.351214, 4.159453], [1.427204, 4.28119, 11.863361], [1.622707, 4.433604, 19.652896], [4.255623, 4.381567, 3.607998], [4.281204, 4.28081, 11.41018], [4.382766, 4.164942, 19.051984], [5.342602, 5.712184, 5.819203], [5.366565, 5.707904, 13.576232], [3.210842, 2.858379, 5.826234], [3.195435, 2.853904, 13.576232], [3.268868, 2.796146, 21.248518], [-0.01309, -0.011094, 0.052725], [0.0, 0.0, 7.757847], [0.172658, -0.006064, 15.481385], [2.854, 2.854, 7.757847], [3.024224, 2.857764, 15.536183], [0.024726, 0.226872, 3.912817], [0.0, 0.0, 11.63677], [-0.007129, 0.13619, 19.390925], [2.854087, 3.096192, 3.862942], [2.854, 2.854, 11.63677], [2.897803, 3.026747, 19.368857], [2.884198, 5.845028, 1.995305], [2.879116, 5.707968, 9.697309], [2.894715, 5.755191, 17.374115], [5.714664, 2.914143, 1.952243], [5.682884, 2.853968, 9.697309], [5.766844, 2.884316, 17.43545], [2.843849, 0.082593, 5.847057], [2.828884, 3.2e-05, 13.576232], [0.004056, 2.934264, 5.836849], [0.025116, 2.854032, 13.576232], [-0.01516, 2.976635, 21.604365], [1.255453, 1.644731, 22.963303], [1.174889, 1.684904, 31.068199], [1.173325, 1.683479, 39.20377], [4.03932, 1.175698, 23.659466], [4.028889, 1.169096, 31.916657], [4.030184, 1.165145, 40.055775], [4.126293, 1.108082, 0.140739], [1.830792, 4.673486, 23.106561], [1.679111, 4.538904, 31.068199], [1.68098, 4.537456, 39.202099], [4.503458, 4.089933, 23.87784], [4.533111, 4.023096, 31.916657], [4.533921, 4.019394, 40.057532], [4.590741, 4.04629, 0.143301], [0.536553, 0.186832, 25.392134], [0.555713, 0.16863, 33.524098], [0.549032, 0.156975, 41.654742], [2.309794, 2.996834, 25.393041], [2.298287, 3.02263, 33.524098], [2.306641, 3.012976, 41.653642], [1.193011, 1.681772, 27.8606], [1.174889, 1.684904, 35.979996], [1.162273, 1.673237, 44.083865], [4.05035, 1.188993, 26.99545], [4.028889, 1.169096, 35.131539], [4.016568, 1.130185, 43.301691], [1.686398, 4.542057, 27.842216], [1.679111, 4.538904, 35.979996], [1.69711, 4.536719, 44.079024], [4.546232, 4.025289, 27.010423], [4.533111, 4.023096, 35.131539], [4.556205, 3.986339, 43.311958], [5.299035, 5.509062, 21.253931], [5.155202, 5.543106, 29.46043], [5.152287, 5.53937, 37.587437], [5.233229, 5.564185, 45.745524], [3.413752, 2.68724, 29.462974], [3.409713, 2.68537, 37.587437], [3.345982, 2.688358, 45.71756], [0.047186, -0.030675, 23.371863], [0.0, 0.0, 31.492428], [-0.001663, -0.004152, 39.617574], [2.840775, 2.89504, 23.376784], [2.854, 2.854, 31.492428], [2.856347, 2.849693, 39.619818], [2.873467, 2.875815, 0.044754], [0.005046, 0.006737, 27.424329], [0.0, 0.0, 35.555767], [0.019283, -0.022483, 43.676978], [2.865703, 2.860761, 27.425704], [2.854, 2.854, 35.555767], [2.841931, 2.834815, 43.690858], [2.921908, 5.502536, 25.377151], [2.910232, 5.482317, 33.524098], [2.908701, 5.470029, 41.659176], [5.65738, 2.63677, 25.378493], [5.651768, 2.628317, 33.524098], [5.657024, 2.616726, 41.659187], [2.834535, 0.271063, 21.493834], [2.797799, 0.228127, 29.454605], [2.797768, 0.225683, 37.587437], [2.817879, 0.189542, 45.711713], [0.059474, 3.080697, 29.449191], [0.056232, 3.079683, 37.587437], [0.016189, 3.020856, 45.717516]]}}, "run_times": ["r²SCAN relaxation of a strained layer in the DFT code, 4 runs (20 atoms): 21 to 76 s each on 16 vCPUs (AMD EPYC).", "r²SCAN bands and permittivity of a strained layer in the DFT code, 2 runs (20 atoms): 74 to 118 s each on 16 vCPUs (AMD EPYC).", "r²SCAN, HSE06, dielectric-dependent hybrid and spin–orbit levels of a strained layer in the DFT code, 2 runs (20 atoms): 105 to 205 s each on 16 vCPUs (AMD EPYC).", "r²SCAN relaxation of the superlattice (120 atoms): 332 s on 16 vCPUs (Intel Xeon)."]}